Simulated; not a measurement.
{"material": "amorphous SiO₂/largely crystalline HfO₂ with an oxide layer of 75% W and 25% Yb", "family": "dipole layers between amorphous silica and largely crystalline hafnia", "design": {"dopant": "W", "codopant": "Yb", "share": 25}, "added_cations_1e14_per_cm2": {"W": 5.44, "Yb": 1.81}, "method": "Learned potentials made this structure. NEP89 quenched the two films, and PET-MAD relaxed them, and then, with every mass set to 25 u, melted the middle of the stack at 5000 K, held it at 3200 K for 4.5 ps, cooled it to 1400 K in 9 ps and then to 100 K, and relaxed it. r²SCAN in VASP at 420 eV (PAW, Γ point, dipole correction) then relaxed it for up to 12 steps, towards 0.12 eV/Å. Atoms tagged 0 stayed where the potentials put them, and those tagged 2 moved as one body. A threshold shift is the vacuum step of a blank, which is the same stack with a layer of HfO₂, less this stack's. The learned potential is poor for open 4f shells, so it melted Lu in place of Yb, and only the DFT relaxation tells the two apart. There Yb is trivalent, with its 4f electrons held in the core, so their levels are left out of the gap. Our DFT code has no PAW file of Eu, Gd or Yb with 4f in the core, so VASP calculated these cells. The undoped ones are our DFT code's.", "check_against_measurements": "This method missed its check: for six elements, differences between mean shifts were 0.32 V off, where 0.25 was allowed and predicting no change gives 0.44. That supports a large change's direction, and not its size. The other quantities are unchecked. No measured shift was compared for W. No measured shift was compared for Yb.", "limits": "There is no silicon channel, gate metal or fixed charge, and the layer was put at the interface by hand. The potentials have no explicit long-range electrostatics. PET-MAD's energies favour large dipoles more than r²SCAN's do, so it probably exaggerates differences between layers. The slab's free faces can set its gap. The melt's height is fixed by an assumed volume for each oxide, which the added thickness mostly repeats.", "note": "This is one small glass. Its step scatters from glass to glass by 0.6 to 1.2 V, depending on the layer, so only the mean of many is a prediction. A state's shares are of its weight inside VASP's PAW spheres, and another division would give other shares.", "zero_of_the_shifts": "The blank only adds HfO₂ to HfO₂, which should shift nothing, yet its vacuum step lies 0.26 ± 0.05 V from that of the stack with no layer, for an unknown cause. So the zero of these shifts is unsure by about that much, and those from the blank were mostly more negative than the measured ones. This layer's mean shift is negative from the blank and positive from the stack with no layer, so the calculation doesn't show which way it moves a threshold.", "threshold_shift_of_all_cells_V": {"mean": -0.183, "standard_error": 0.09, "cells": 126, "mean_from_the_stack_with_no_layer": 0.083}, "r2SCAN": {"vacuum_step_hafnia_less_silica_eV": -0.695, "slab_gap_eV": 2.104, "highest_filled_state_shares": {"Si": 0.0, "O": 0.95, "Hf": 0.05, "Yb": 0.0, "W": 0.0}, "lowest_empty_state_shares": {"Si": 0.01, "O": 0.22, "Hf": 0.01, "Yb": 0.0, "W": 0.75}, "threshold_shift_V": -0.831, "largest_force_left_eV_per_angstrom": 0.362, "dopants": {"W": {"effective_coordination_number": 4.68, "oxygen_bond_angstrom": 1.851, "share_of_its_oxygens_on_Si": 0.21, "share_of_its_oxygens_on_Hf": 0.54}, "Yb": {"effective_coordination_number": 6.3, "oxygen_bond_angstrom": 2.269, "share_of_its_oxygens_on_Si": 0.08, "share_of_its_oxygens_on_Hf": 0.67}}, "Si_O_Si_bridges": 44, "oxygens_on_one_Si": 8, "O_O_bonds": 0}, "structure_from_the_learned_potentials": {"cell_angstrom": [10.5, 10.5, 31.0], "elements": "Si Si O O Si O Si O Si Si O O O O O O Si O O Si O O Si O O O O O Si O O O O Si O O Si Si O O Si O Si Si O O Si Si O O O O O O Si O O O O O O O Si O O Si O Si Si O O Si O O O Hf Hf O Hf Hf O Hf Hf O O O O O O Hf O O O O O O O O O Hf Hf O O O Hf Hf O O O Hf O O O O Hf O Hf O O Hf Hf O Hf Hf Hf Hf O O O O O Hf O Hf O O O O O Hf O O O Hf O Yb O W O O O O O W O O O W O O O O O O W O W O O W O O Yb", "tags": "10101111000111100010000110110000000110011110001110101001110001100001000111221222111212212211122122212112111212222121112212112121112222112121112211111111111111111111111111111", "positions_angstrom": [[0.077, 2.976, 12.403], [3.743, 7.962, 6.493], [4.684, 7.916, 13.741], [6.683, 7.696, 8.388], [7.699, 3.113, 13.237], [1.124, 7.768, 9.853], [7.269, 8.545, 11.062], [2.737, 5.639, 9.583], [7.82, 4.75, 7.546], [2.595, 2.684, 7.822], [5.491, 1.182, 6.659], [0.873, 0.143, 15.353], [2.28, 4.292, 15.107], [3.656, 3.332, 12.872], [4.657, 1.362, 11.09], [7.615, 5.301, 9.064], [2.109, 6.927, 8.802], [10.08, 1.79, 8.659], [6.587, 7.064, 10.735], [6.416, 6.373, 9.272], [4.412, 10.348, 8.621], [3.906, 3.559, 8.142], [4.159, 0.345, 7.085], [7.06, 8.641, 12.652], [2.301, 8.461, 14.49], [9.396, 4.462, 7.383], [8.637, 9.485, 18.529], [4.628, 4.03, 10.606], [6.806, 7.455, 6.776], [1.114, 6.364, 7.67], [6.284, 1.548, 9.156], [2.072, 2.208, 9.259], [2.573, 7.153, 5.641], [4.028, 4.717, 9.263], [5.128, 5.672, 8.61], [0.417, 2.013, 11.176], [10.275, 8.749, 9.777], [6.64, 1.864, 7.59], [7.368, 5.939, 6.521], [1.16, 4.136, 12.659], [2.622, 5.244, 16.437], [9.464, 9.84, 13.603], [6.265, 8.181, 13.972], [9.496, 8.738, 6.848], [3.752, 9.564, 6.193], [1.523, 3.654, 7.149], [4.8, 2.889, 11.758], [0.702, 1.375, 9.736], [2.958, 5.987, 13.258], [0.493, 5.216, 5.453], [2.646, 0.408, 19.516], [6.892, 3.44, 7.313], [0.207, 2.01, 13.734], [9.544, 8.254, 8.409], [1.056, 6.641, 6.078], [9.013, 3.399, 12.292], [8.912, 8.685, 10.753], [0.503, 10.242, 9.856], [3.296, 7.754, 8.057], [2.926, 1.389, 6.932], [8.011, 1.134, 7.193], [5.092, 1.468, 19.463], [2.554, 4.412, 13.48], [10.473, 7.84, 5.896], [5.292, 7.533, 6.16], [9.605, 1.288, 7.165], [10.063, 10.273, 6.783], [5.366, 0.443, 9.878], [0.107, 3.94, 6.445], [7.954, 8.522, 6.306], [10.096, 2.412, 6.056], [3.347, 7.202, 14.284], [3.086, 9.405, 21.708], [5.801, 9.169, 21.956], [1.912, 3.975, 23.73], [8.631, 0.474, 25.112], [7.67, 9.297, 16.675], [4.63, 7.48, 23.536], [3.385, 0.476, 25.121], [6.046, 2.226, 24.011], [5.865, 7.123, 19.989], [1.65, 9.196, 20.209], [1.698, 2.299, 20.152], [9.882, 3.978, 23.526], [0.524, 2.299, 21.855], [9.881, 0.477, 23.53], [4.681, 2.23, 25.488], [2.862, 7.666, 19.829], [4.63, 0.48, 23.534], [0.798, 5.726, 24.012], [8.449, 2.328, 21.446], [3.154, 9.275, 17.004], [6.143, 9.55, 17.866], [9.88, 7.477, 23.527], [1.911, 7.478, 23.732], [4.197, 1.45, 16.798], [9.929, 2.229, 25.486], [7.489, 9.227, 25.535], [7.488, 5.722, 25.541], [6.964, 9.001, 19.904], [6.046, 9.226, 24.014], [3.202, 2.068, 21.589], [0.734, 9.722, 17.83], [2.238, 2.226, 25.547], [9.687, 7.384, 21.393], [9.093, 0.415, 21.586], [5.934, 5.628, 21.969], [2.239, 9.227, 25.546], [0.337, 7.477, 19.708], [3.383, 7.476, 25.123], [7.16, 0.476, 23.72], [4.631, 3.984, 23.536], [1.91, 0.476, 23.733], [0.449, 9.086, 21.855], [0.798, 2.226, 24.015], [5.771, 2.296, 21.819], [4.326, 10.483, 18.25], [4.848, 9.433, 19.889], [9.93, 9.222, 25.486], [8.634, 7.473, 25.113], [6.918, 2.402, 19.887], [7.487, 2.224, 25.535], [4.516, 0.477, 21.357], [4.283, 7.72, 21.346], [0.797, 9.226, 24.015], [9.69, 3.967, 21.401], [7.161, 3.976, 23.721], [3.46, 5.779, 21.487], [5.447, 3.329, 15.15], [0.549, 7.735, 16.298], [7.157, 7.474, 23.728], [3.383, 3.976, 25.122], [9.929, 5.724, 25.483], [8.634, 3.974, 25.111], [0.508, 5.742, 21.826], [0.702, 1.87, 18.086], [4.68, 5.727, 25.498], [7.268, 0.421, 20.491], [2.237, 5.727, 25.542], [4.303, 3.9, 21.406], [8.409, 8.972, 21.432], [5.756, 4.286, 19.961], [4.682, 9.229, 25.492], [6.043, 5.724, 24.019], [6.822, 6.758, 14.526], [1.894, 5.682, 19.95], [9.053, 0.383, 16.328], [9.653, 0.732, 14.533], [8.144, 4.26, 19.845], [3.833, 4.425, 17.226], [7.747, 4.283, 14.344], [8.25, 6.965, 19.641], [6.546, 9.34, 15.054], [5.0, 3.063, 16.771], [9.051, 5.104, 16.667], [10.459, 0.371, 20.063], [6.323, 9.75, 10.444], [1.589, 9.145, 16.117], [6.47, 3.011, 17.751], [8.122, 1.71, 14.036], [8.553, 1.708, 18.663], [3.382, 6.546, 15.78], [8.333, 7.47, 16.485], [0.42, 3.938, 19.865], [7.035, 5.66, 20.484], [1.528, 5.607, 17.57], [8.359, 5.848, 15.17], [8.413, 5.725, 21.809], [9.678, 6.297, 14.206], [9.93, 0.653, 18.246], [6.316, 2.978, 12.409], [2.973, 3.799, 19.833], [9.936, 6.694, 17.837]]}, "structure_after_r2SCAN": {"cell_angstrom": [10.5, 10.5, 31.0], "elements": "Si Si O O Si O Si O Si Si O O O O O O Si O O Si O O Si O O O O O Si O O O O Si O O Si Si O O Si O Si Si O O Si Si O O O O O O Si O O O O O O O Si O O Si O Si Si O O Si O O O Hf Hf O Hf Hf O Hf Hf O O O O O O Hf O O O O O O O O O Hf Hf O O O Hf Hf O O O Hf O O O O Hf O Hf O O Hf Hf O Hf Hf Hf Hf O O O O O Hf O Hf O O O O O Hf O O O Hf O Yb O W O O O O O W O O O W O O O O O O W O W O O W O O Yb", "tags": "10101111000111100010000110110000000110011110001110101001110001100001000111221222111212212211122122212112111212222121112212112121112222112121112211111111111111111111111111111", "positions_angstrom": [[0.031, 2.728, 12.474], [3.743, 7.962, 6.493], [4.812, 7.476, 13.546], [6.683, 7.696, 8.388], [7.638, 2.83, 13.299], [1.13, 7.748, 9.856], [7.298, 8.538, 11.023], [2.738, 5.636, 9.574], [7.82, 4.75, 7.546], [2.595, 2.684, 7.822], [5.491, 1.182, 6.659], [0.825, -0.314, 15.243], [2.348, 3.983, 15.058], [3.66, 3.099, 12.831], [4.643, 1.271, 11.049], [7.615, 5.301, 9.064], [2.109, 6.927, 8.802], [10.08, 1.79, 8.659], [6.606, 7.056, 10.73], [6.416, 6.373, 9.272], [4.412, 10.348, 8.621], [3.906, 3.559, 8.142], [4.159, 0.345, 7.085], [7.046, 8.676, 12.599], [2.49, 8.181, 14.262], [9.396, 4.462, 7.383], [8.612, 8.767, 18.448], [4.61, 3.975, 10.599], [6.806, 7.455, 6.776], [1.114, 6.364, 7.67], [6.284, 1.548, 9.156], [2.072, 2.208, 9.259], [2.573, 7.153, 5.641], [4.028, 4.717, 9.263], [5.128, 5.672, 8.61], [0.376, 1.862, 11.182], [10.294, 8.731, 9.769], [6.64, 1.864, 7.59], [7.368, 5.939, 6.521], [1.131, 3.864, 12.692], [2.8, 4.9, 16.365], [9.453, 9.557, 13.431], [6.342, 7.909, 13.826], [9.496, 8.738, 6.848], [3.752, 9.564, 6.193], [1.523, 3.654, 7.149], [4.811, 2.784, 11.711], [0.712, 1.344, 9.718], [2.956, 5.681, 13.15], [0.493, 5.216, 5.453], [2.6, -0.362, 19.498], [6.892, 3.44, 7.313], [0.174, 1.704, 13.763], [9.544, 8.254, 8.409], [1.056, 6.641, 6.078], [8.978, 3.178, 12.406], [8.938, 8.672, 10.739], [0.539, 10.207, 9.775], [3.296, 7.754, 8.057], [2.926, 1.389, 6.932], [8.011, 1.134, 7.193], [5.061, 0.744, 19.474], [2.543, 4.132, 13.44], [10.473, 7.84, 5.896], [5.292, 7.533, 6.16], [9.605, 1.288, 7.165], [10.063, 10.273, 6.783], [5.385, 0.408, 9.853], [0.107, 3.94, 6.445], [7.954, 8.522, 6.306], [10.096, 2.412, 6.056], [3.463, 6.856, 14.14], [3.084, 8.639, 21.719], [5.784, 8.396, 21.88], [1.875, 3.206, 23.655], [8.595, -0.295, 25.037], [7.579, 8.887, 16.615], [4.593, 6.71, 23.461], [3.348, -0.293, 25.046], [6.009, 1.456, 23.936], [5.808, 6.391, 19.939], [1.682, 8.457, 20.285], [1.703, 1.561, 20.093], [9.846, 3.209, 23.451], [0.5, 1.532, 21.778], [9.844, -0.292, 23.454], [4.644, 1.46, 25.413], [2.841, 6.93, 19.827], [4.594, -0.29, 23.459], [0.762, 4.957, 23.936], [8.436, 1.565, 21.39], [3.065, 8.78, 16.927], [6.087, 8.945, 17.86], [9.843, 6.708, 23.452], [1.874, 6.709, 23.656], [3.975, 0.945, 16.935], [9.892, 1.459, 25.411], [7.452, 8.458, 25.46], [7.451, 4.953, 25.466], [6.888, 8.269, 19.872], [6.009, 8.457, 23.938], [3.185, 1.323, 21.521], [0.495, 8.846, 17.565], [2.201, 1.457, 25.472], [9.657, 6.646, 21.343], [9.057, -0.353, 21.539], [5.898, 4.888, 21.895], [2.202, 8.458, 25.471], [0.326, 6.832, 19.683], [3.346, 6.707, 25.048], [7.124, -0.293, 23.645], [4.594, 3.214, 23.461], [1.874, -0.293, 23.658], [0.408, 8.333, 21.842], [0.761, 1.456, 23.94], [5.751, 1.536, 21.777], [4.278, 9.839, 18.247], [4.783, 8.716, 19.848], [9.893, 8.453, 25.411], [8.598, 6.703, 25.038], [6.898, 1.654, 19.876], [7.45, 1.454, 25.46], [4.496, -0.271, 21.33], [4.27, 6.931, 21.295], [0.76, 8.456, 23.94], [9.691, 3.2, 21.329], [7.124, 3.207, 23.646], [3.426, 4.999, 21.396], [5.519, 2.366, 15.073], [0.739, 7.09, 15.83], [7.12, 6.705, 23.653], [3.346, 3.207, 25.047], [9.893, 4.954, 25.408], [8.597, 3.204, 25.036], [0.462, 4.99, 21.733], [0.76, 1.04, 18.058], [4.644, 4.958, 25.423], [7.229, -0.327, 20.443], [2.201, 4.958, 25.467], [4.28, 3.149, 21.328], [8.379, 8.231, 21.36], [5.739, 3.523, 19.907], [4.646, 8.459, 25.417], [6.007, 4.954, 23.944], [7.09, 6.516, 14.179], [1.868, 4.936, 19.843], [8.976, -0.1, 16.257], [9.598, 0.378, 14.484], [8.138, 3.5, 19.804], [4.064, 4.027, 17.02], [7.634, 3.926, 14.494], [8.199, 6.278, 19.613], [6.439, 8.96, 15.044], [4.997, 2.428, 16.716], [9.258, 4.912, 16.569], [10.436, -0.458, 20.008], [6.374, 9.73, 10.367], [1.607, 8.643, 15.869], [6.457, 2.204, 17.711], [8.065, 1.365, 13.98], [8.572, 0.989, 18.678], [3.518, 6.21, 15.645], [8.441, 7.196, 16.224], [0.426, 3.164, 19.803], [7.038, 4.924, 20.421], [1.748, 5.22, 17.544], [8.492, 5.525, 15.042], [8.391, 4.98, 21.757], [9.786, 5.728, 13.948], [9.905, -0.102, 18.213], [6.319, 2.839, 12.364], [2.974, 3.04, 19.729], [10.086, 6.631, 17.649]]}, "run_times": ["melt and quench of 2 cells with the learned potential PET-MAD, 64 runs (173 atoms): 2,274 to 6,916 s each on 4 vCPUs (AMD EPYC, Intel Xeon).", "r²SCAN relaxation in VASP, 128 runs (173 atoms): 1,358 to 14,206 s each on 16 vCPUs (AMD EPYC, Intel Xeon).", "HSE06 single point in VASP, 4 runs (173 atoms): 2,264 to 3,886 s each on 16 vCPUs (AMD EPYC, Intel Xeon)."]}